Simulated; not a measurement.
{"formula": "Ba2IrPdAl4", "space_group": "Amm2", "property": "plasma frequency and Fermi velocity", "method": {"name": "r²SCAN", "program": "The DFT code and BoltzTraP2 26.3.1", "known_error": "In our tests on 28 metals, its plasma frequencies missed the measured ones by 13% in the median and were mostly too high, most of all in the magnets Fe and FeSn, at 1.7 and 2.6 times the measured."}, "notes": ["BoltzTraP2 interpolated the bands from 484 irreducible k-points. The sums over the Fermi surface are at 300 K, without spin–orbit coupling. The plasma frequency is Drude's, unscreened. All electrons are taken to have one mean free path λ, which isn't calculated. Correlations that make electrons heavier are left out."], "structure": {"cell": {"a": 7.377, "b": 4.292, "c": 12.309}, "sites": [["Ba", "2a", 0, 0, 0], ["Ba", "2b", 0.5, 0, 0.0817], ["Ir", "2a", 0, 0, 0.2583], ["Pd", "2b", 0.5, 0, 0.8203], ["Al", "4c", 0.1815, 0, 0.7346], ["Al", "4c", 0.3088, 0, 0.3478]], "relaxed_in": "r²SCAN", "starting_structure": "a calculated one from the Open Quantum Materials Database"}, "values": {"plasma_frequency_eV": 3.46, "rms_fermi_velocity_1e5_m_per_s": 4.38, "resistivity_times_mean_free_path_1e-16_ohm_m2": 19.8, "lowest_plasma_frequency_eV": 2.49, "highest_plasma_frequency_eV": 4.09, "resistivity_times_mean_free_path_along_best_axis_1e-16_ohm_m2": 14.7, "resistivity_times_mean_free_path_along_worst_axis_1e-16_ohm_m2": 30.1}, "ground_state": {"method": "r²SCAN", "program": "dft", "energy_above_hull_meV_per_atom": 1, "magnetic_order": "none"}, "notes_on_the_results": {"notes": ["The plasma frequency is 4.09 eV along b, 3.59 along a and 2.49 along c, with a root mean square of 3.46. On their own k-mesh, these sums have 0.58 states per eV and atom at the Fermi level.", "The resistivity times λ is 14.7 × 10⁻¹⁶ Ω m² along b, 19.9 along a and 30.1 along c, with a harmonic mean of 19.8."]}, "run_times": {"this_property": ["r²SCAN single point with band energies (8 atoms, 240 k-points, bands at 83 k-points): 26 s on 4 vCPUs (AMD EPYC).", "r²SCAN single point with band energies, 4 runs (8 atoms, 240 k-points): from 8 s (bands at 192 k-points) to 22 s (bands at 484 k-points) on 16 vCPUs (AMD EPYC), summing to 62 s.", "BoltzTraP2, band interpolation and Boltzmann transport, 3 runs (8 atoms, 5 bands): from 3 s (83 irreducible k-points) to 4 s (484 irreducible k-points) on 4 vCPUs (AMD EPYC), summing to 11 s.", "Together these used 19 vCPU-minutes."]}}